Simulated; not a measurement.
{"formula": "SnS2", "space_group": "P-3m1", "property": "point defect", "of": {"defect": "O on S's site"}, "method": {"name": "r²SCAN+rVV10 supercell at one k-point, searched from several starting structures in PBEsol, corrected for its size, and set against HSE06's band edges, with the energies of the states that are stable or nearly so from a larger supercell of 108 atoms", "program": "VASP 6.6.1, with our DFT code for the band edges and the permittivity, and pydefect 0.10.1 for the correction", "known_error": "This sort of defect wasn't checked systematically, but donors' levels deeper than 0.1 eV were 0.4 eV from measured ones on average, and anion vacancies' 0.6 eV; formation energies were 0.5 eV off for Schottky and Frenkel pairs, nearly all in halides, and a like calculation of neutral oxygen vacancies was 0.8 eV off; those tests had no larger supercell."}, "notes": ["Charges from +2 to −2 were calculated, in a supercell of 54 atoms whose images lie 11.0 Å apart. There, at one mean-value k-point, away from Γ, VASP relaxed 17 defect structures with PBEsol, and then, with r²SCAN+rVV10, the best at each charge that the defect held. A relaxation stops, often at its first step in the second functional, once it is predicted to gain under 4 meV more in the first or 8 meV in the second, and that gain is counted. One that runs out of steps may have up to 50 meV left. The size correction (after Kumagai and Oba) uses a static permittivity of 5.6 to 17.0 by axis.", "O₂ is taken as no richer than at 1000 K and 1 bar, and all else is at 0 K.", "The remaining notes are on the crystal's structure and ground state.", "The gap in r²SCAN+rVV10 is typically 20 to 30% too narrow, by our tests."], "caution": "Some of these results are doubtful; see the notes after them.", "structure": {"cell": {"a": 3.661, "c": 5.965}, "sites": [["Sn", "1a", 0, 0, 0], ["S", "2d", "1/3", "2/3", 0.2455]], "relaxed_in": "r²SCAN+rVV10", "starting_structure": "a calculated one from the Materials Project"}, "values": {"host_band_gap_eV": 2.32, "stable_charges": [2, 0], "further_charges_may_be_stable": true, "transition_levels": [{"charges": "+2/0", "above_valence_band_eV": 0.06, "below_conduction_band_eV": 2.26}], "formation_energy_with_fermi_level_at_valence_band_top_eV": {"+2": 0.59, "0": 0.7}, "formation_energy_with_fermi_level_in_mid_gap_eV": 0.7, "growth_for_these_energies": {"favours_the_defect": "most", "chemical_potentials_from_elements_at_0_K_eV": {"O": -2.15, "S": 0.0}, "in_equilibrium_with": ["solid SnO₂ from the Materials Project"]}}, "ground_state": {"method": "r²SCAN+rVV10", "program": "our DFT code", "energy_above_hull_meV_per_atom": 0, "magnetic_order": "none"}, "notes_on_the_results": {"notes": ["Aligned by the mean electrostatic potential, HSE06's valence-band top lies 0.39 eV below r²SCAN+rVV10's, and its conduction-band bottom 0.19 eV above r²SCAN+rVV10's, whose gap is 1.74 eV with the supercell's settings. These values leave out spin–orbit coupling, which hardly changes the ground state's gap. Unless it is said below, a deep level stays put while those edges move, so its depth changes by that edge's shift.", "With r²SCAN+rVV10, VASP also relaxed the states that are stable or nearly so in a larger supercell, of 108 atoms whose images lie 14.0 Å apart, and corrected them likewise. That changed their energies by −0.08 eV at +2, +0.12 eV at +1, +0.02 eV at +1 with the hole trapped and −0.01 eV at 0. The results include those changes, while the structures and any other state's energy are the first cell's. Counting from the valence-band top, the first cell alone gave (+1/0) at 0.06 eV.", "The level (+2/0) takes more than one electron at once, but there the charge +1 lies 0.02 eV higher with its hole self-trapped (and its self-interaction taken out), so near that a negative U isn't shown.", "At a charge of 0, it has 3 Sn at 2.17 Å, where S had 3 Sn at 2.57 Å, and lies 0.7 Å off the site. At a charge of +2, it has 1 S at 1.72 Å and 2 Sn at 2.14 Å, where S had 3 Sn at 2.57 Å, and lies 2.2 Å off the site.", "That near the valence-band top, and at so high a charge, (+2/0) may not lie in the gap at all, given the error of the correction for the cell's size.", "These further numbers aren't settled. The distortion that traps the hole costs 0.32 eV, so that its light would peak at 1.96 eV.", "With the Fermi level at the valence-band top, the formation energy is 0.67 eV at a charge of +1. By these runs that charge is never stable.", "The level (+2/0) lies inside r²SCAN's own valence band, and would leave the gap if it moved with that edge to HSE06's. At a charge of +2 it has moved so far that it is really an interstitial beside a vacancy. An electron that might trap itself beside it wasn't sought. Only the nearest neighbours are listed, so longer bonds may be left out."]}, "run_times": {"this_property": ["Our DFT code, r²SCAN single point, 2 runs (3 atoms): 4 s (196 k-points) and 5 s (700 k-points) on 4 vCPUs (AMD EPYC).", "Our DFT code, r²SCAN single point with band energies, 4 runs (3 atoms): from 3 s (196 k-points, bands at 32 k-points) to 4 s (288 k-points, bands at 4 k-points) on 4 vCPUs (AMD EPYC), summing to 15 s.", "Our DFT code, HSE06 single point with band energies (3 atoms, 196 k-points, bands at 6 k-points): 25 s on 16 vCPUs (AMD EPYC).", "Our DFT code, r²SCAN DFPT Γ-point phonons, permittivity and Born charges with their ground state (3 atoms, 243 k-points, 243-point k-mesh for the density and further k-points of its own for the field's response): 14 s on 4 vCPUs (AMD EPYC).", "pydefect, finite-size charge corrections, 27 runs: 2 to 5 s each on 4 vCPUs, summing to 75 s.", "Its runs, timed or not, include those on the perfect crystal, and any on an element, but not those behind its hull of competing phases."]}}